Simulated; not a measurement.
{"formula": "NiCu2Al3", "space_group": "Cmmm", "property": "electric field gradients and quadrupole couplings", "method": {"name": "r²SCAN", "program": "our DFT code", "known_error": "In our tests on 74 crystals, 83 quadrupole couplings of various elements lay typically 10% from the measured ones, and within 25% four times in five, though small ones can be far off."}, "notes": ["The gradients are for atoms at rest. Vzz is the tensor's principal value of largest size. A coupling is the size of eQVzz/h, for the isotope's tabulated quadrupole moment Q (Stone, IAEA, INDC(NDS)-0833, 2021). A site's number counts its element's sites in the structure's order.", "The gradient at Ni is less sure than the known error says. In our repeats of gradients over 0.3 × 10²¹ V/m² that passed our other checks, our DFT code's and VASP's sizes differed by over a quarter at 17 of 48 sites of Ni and 12 of 44 of Ir, against 4% of all others."], "caution": "Some of these results are doubtful; see the notes after them.", "structure": {"cell": {"a": 2.964, "b": 12.467, "c": 4.074}, "sites": [["Ni", "2a", 0, 0, 0], ["Cu", "4j", 0, 0.1695, 0.5], ["Al", "2c", 0.5, 0, 0.5], ["Al", "4i", 0, 0.3427, 0]], "relaxed_in": "r²SCAN", "starting_structure": "a calculated one from the Alexandria database"}, "values": {"sites": {"Ni": {"Vzz_1e21_V_per_m2": 0.9, "asymmetry": 0.49, "isotope": "61Ni", "quadrupole_coupling_size_MHz": 3.51, "highest_NQR_line_MHz": 1.82}, "Cu": {"Vzz_1e21_V_per_m2": -1.41, "asymmetry": 0.68, "Vzz_axis": "along b", "isotope": "63Cu", "quadrupole_coupling_size_MHz": 7.5, "highest_NQR_line_MHz": 4.03}, "Al1": {"Vzz_1e21_V_per_m2": -1.28, "asymmetry": 0.67, "isotope": "27Al", "quadrupole_coupling_size_MHz": 4.55, "highest_NQR_line_MHz": 1.27}, "Al2": {"Vzz_1e21_V_per_m2": -0.09, "asymmetry": 0.41, "isotope": "27Al", "quadrupole_coupling_size_MHz": 0.308, "highest_NQR_line_MHz": 0.09}}}, "ground_state": {"method": "r²SCAN", "program": "our DFT code", "energy_above_hull_meV_per_atom": 57, "magnetic_order": "none"}, "notes_on_the_results": {"notes": ["By Löwdin's projections, Cu's d orbitals hold 9.72 electrons, and dxy + dx²−y² − (dxz + dyz)/2 − dz² is −0.01, with z along the axis of Vzz. These counts move charge from anions to cations, so they compare only between sites with like neighbours, and to about 0.03 electron. A positive imbalance makes Vzz more positive, but uneven p orbitals, which aren't counted, often outweigh it.", "At Ni, Al1 and Al2, a coarser mesh of k-points may change the gradient by up to a quarter, or by 0.04 × 10²¹ V/m² where it is small.", "The remaining notes are on the crystal's structure and ground state.", "Another structure of this formula, one from Alexandria in space group P4/mmm, lies 18 meV per atom below the crystal."]}, "run_times": {"this_property": ["Our DFT code, r²SCAN single point with electric field gradients (6 atoms, 4,860 k-points): 14 s on 16 vCPUs (AMD EPYC).", "Our DFT code, r²SCAN single point with electric field gradients (6 atoms, 2,352 k-points): 36 s on 4 vCPUs (Intel Xeon).", "Our DFT code, r²SCAN single point (6 atoms, 1,120 k-points): 28 s on 4 vCPUs (Intel Xeon).", "Together these used 8.0 vCPU-minutes."]}}